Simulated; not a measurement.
{"formula": "Zn3Al12Ge", "space_group": "P4/mmm", "property": "electric field gradients and quadrupole couplings", "method": {"name": "r²SCAN", "program": "dft", "known_error": "In our tests on 74 crystals, 83 quadrupole couplings of various elements lay typically 10% from the measured ones, and within 25% four times in five, though small ones can be far off."}, "notes": ["The gradients are for atoms at rest. Vzz is the tensor's principal value of largest size. A coupling is the size of eQVzz/h, for the isotope's tabulated quadrupole moment Q (Stone, IAEA, INDC(NDS)-0833, 2021). A site's number counts its element's sites in the structure's order."], "caution": "Some of these results are doubtful; see the notes after them.", "values": {"sites": {"Zn1": {"Vzz_1e21_V_per_m2": -0.03}, "Zn2": {"Vzz_1e21_V_per_m2": null}, "Al1": {"Vzz_1e21_V_per_m2": -0.53, "asymmetry": 0.0, "Vzz_axis": "along c", "isotope": "27Al", "quadrupole_coupling_size_MHz": 1.89, "highest_NQR_line_MHz": 0.568}, "Al2": {"Vzz_1e21_V_per_m2": -1.06, "asymmetry": 0.0, "Vzz_axis": "along c", "isotope": "27Al", "quadrupole_coupling_size_MHz": 3.75, "highest_NQR_line_MHz": 1.13}, "Al3": {"Vzz_1e21_V_per_m2": -0.53, "asymmetry": 0.0, "Vzz_axis": "along c", "isotope": "27Al", "quadrupole_coupling_size_MHz": 1.86, "highest_NQR_line_MHz": 0.559}, "Al4": {"Vzz_1e21_V_per_m2": -0.63, "asymmetry": 0.16, "Vzz_axis": "at right angles to c", "isotope": "27Al", "quadrupole_coupling_size_MHz": 2.24, "highest_NQR_line_MHz": 0.669}, "Al5": {"Vzz_1e21_V_per_m2": -0.75, "asymmetry": 0.06, "Vzz_axis": "at right angles to c", "isotope": "27Al", "quadrupole_coupling_size_MHz": 2.67, "highest_NQR_line_MHz": 0.8}, "Ge": {"Vzz_1e21_V_per_m2": -0.28, "asymmetry": 0.0, "isotope": "73Ge", "quadrupole_coupling_size_MHz": 1.34, "highest_NQR_line_MHz": 0.223}}}, "structure": {"cell": {"a": 3.996, "c": 15.868}, "sites": [["Zn", "1a", 0, 0, 0], ["Zn", "2g", 0, 0, 0.2494], ["Al", "1c", 0.5, 0.5, 0], ["Al", "1d", 0.5, 0.5, 0.5], ["Al", "2h", 0.5, 0.5, 0.2482], ["Al", "4i", 0, 0.5, 0.1241], ["Al", "4i", 0, 0.5, 0.3715], ["Ge", "1b", 0, 0, 0.5]], "relaxed_in": "r²SCAN", "starting_structure": "a calculated one from the Alexandria database"}, "ground_state": {"method": "r²SCAN", "program": "dft", "energy_above_hull_meV_per_atom": 70, "magnetic_order": "none"}, "notes_on_the_results": {"notes": ["In 10²¹ V/m², Vzz comes out as −0.11 (asymmetry 0.00) at Zn2. That isn't given as a value, since it changes much with the k-points.", "At Al1, a coarser mesh of k-points changes the gradient by 17%.", "At Al3, a coarser mesh of k-points changes the gradient by 8%.", "By Löwdin's projections, Al2's p orbital along the axis of Vzz holds 0.68 electrons, and the two across it 0.62 each on average; Al4's p orbital along the axis of Vzz holds 0.69 electrons, and the two across it 0.81 each on average; Al5's p orbital along the axis of Vzz holds 0.69 electrons, and the two across it 0.72 each on average. These counts move charge from anions to cations, so they compare only between sites with like neighbours, and to about 0.03 electron. In our tests an imbalance of under 0.2 electron followed the gradient poorly.", "At Zn1 and Ge, a coarser mesh of k-points may change the gradient by up to a quarter, or by 0.04 × 10²¹ V/m² where it is small.", "At Zn1 the asymmetry comes out as 0.00, and 67Zn's coupling and highest NQR line as 0.091 and 0.027 MHz. Only Vzz is given as a value, and it shows only that the gradient is near zero, since in a metal so small a one may be mostly the k-mesh's noise."]}, "run_times": {"this_property": ["r²SCAN single point with electric field gradients (16 atoms, 726 k-points): 10 s on 16 vCPUs (AMD EPYC).", "r²SCAN single point with electric field gradients (16 atoms, 392 k-points): 16 s on 4 vCPUs (AMD EPYC).", "r²SCAN single point (16 atoms, 864 k-points): 13 s on 16 vCPUs (AMD EPYC).", "Together these used 7.2 vCPU-minutes."]}}